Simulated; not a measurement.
{"material": "amorphous Ta₀.₉Nb₀.₁O₂.₅ on Si", "family": "amorphous insulators on silicon, germanium and other cubic channels", "design": {"channel": "Si", "host": "Ta", "guest": "Nb", "share": 0.1, "nitrogen": 0}, "what": "one periodic stack of amorphous Ta₀.₉Nb₀.₁O₂.₅ and Si(001), with two interfaces", "formula": "Nb3Ta27O91Si88", "method": "A stack is periodic, with two abrupt interfaces on Si(001), and has no native oxide, interlayer, hydrogen or fixed charge. The insulator has just enough extra anions to take the electrons of the faces' cut bonds. The insulator was melted and quenched between the faces by the learned potential PET-MAD, with every mass set to 25 u, under restraints that keep the channel whole, its back bonds free of anions, the anions apart and the film unpolarised. Then r²SCAN relaxed it for up to about eight steps at one k-point, with the channel's inner planes held, and lined up the two sides by the potentials at their atoms. The insulator's edges are medians over 6 cells of the glass alone, which PET-MAD quenched and r²SCAN relaxed. They are from PBE0 with 1/ε∞ of exact exchange, in one snapshot of PET-MAD's zero-point and 300 K vibrations. The channel's edges are HSE06's at r²SCAN's lattice, with the valence edge raised as spin–orbit coupling raises r²SCAN's. The code is our DFT code, but for the channel's lattice and spin–orbit shift and the glass's ε∞, which are VASP's.", "check_against_measurements": {"summary": "This method failed its check, against internal photoemission from one group on 12 channels and photoemission from seven groups on silicon. Between channels, a change in the insulator's conduction edge over the channel's valence edge was 0.68 eV off (root mean square), where 0.5 was allowed and predicting no change gives 0.70. A change of insulator was 0.69 eV off for electrons, against 0.64, and 0.87 for holes, against 0.92. Without silica, both were about twice as far off as predicting no change. Against internal photoemission, the conduction edges of insulators other than silica lay 0.5 eV too low on silicon, on average, and 0.5 eV too high on germanium. Barriers for holes were 0.7 eV too high on average, and Al₂O₃'s and HfO₂'s on silicon 0.9 to 2.3 eV too high. Nine of the alloy channels weren't compared, SiGe among them. The channel's gap, which the barrier for electrons subtracts, is unchecked, as are the density, the permittivity and the bonds.", "properties": {}}, "caveats": ["The potential feels no long-range field, and it sets where the ions near the interface end up, and so the interface's dipole. Melting eight pairs again in r²SCAN moved their mean barriers by up to 0.7 eV, and the standard errors leave that out.", "A stack has a gap if r²SCAN gives it over 0.3 eV at its one k-point. The others are averaged in, and the mean is unsound if they are the majority.", "By our own rule, a cell is partly crystallised if its cations' strongest Bragg peak is over half a perfect crystal's. Glassy ones have 0.15 to 0.4 of it, and some lie between.", "The hybrid's gaps of these glasses can miss those of real films by about 2 eV either way. Silica's is 9.9 eV against a measured 8.9 (Afanas'ev and Stesmans, 2000)."], "against_photoemission": "This very pair wasn't compared. In the check's Ta₂O₅ on Si, the barrier for holes is 0.53 eV above one group's measured value. This design may miss by another amount.", "this_stack": {"electron_barrier_ev": -0.203, "hole_barrier_ev": 4.536, "r2scan_gap_at_one_k_point_ev": 0.101}, "mean_of_all_stacks": {"electron_barrier_ev": 0.449, "hole_barrier_ev": 3.884, "percent_with_a_gap": 70.0}, "partly_crystallised": false, "strongest_bragg_peak_of_the_cations": 0.246, "mean_atom_of_the_channel_faces": {"bonds_to_insulator_anions": 2.062, "bonds_to_insulator_cations": 0.0, "bonds_along_the_face": 0.0, "share_with_under_four_bonds": 0.0}, "largest_force_left_ev_angstrom": 0.491, "quench_ps": 13.8, "structure_from_learned_potential": {"lattice_angstrom": [[10.88, 0.0, 0.0], [0.0, 10.88, 0.0], [0.0, 0.0, 32.966]], "sites_fractional": [["Si", 0.0299, 0.0095, 0.4148], ["Si", 0.2171, 0.2328, 0.4138], ["Si", 0.9843, 0.4666, 0.4128], ["Si", 0.2772, 0.7595, 0.4089], ["Si", 0.4737, 0.9695, 0.4113], ["Si", 0.7656, 0.2764, 0.4129], ["Si", 0.5123, 0.5288, 0.4109], ["Si", 0.725, 0.7258, 0.4136], ["Si", 0.1175, 0.3652, 0.3679], ["Si", 0.3714, 0.1267, 0.3748], ["Si", 0.1305, 0.8727, 0.3711], ["Si", 0.3805, 0.627, 0.3655], ["Si", 0.6235, 0.3804, 0.372], ["Si", 0.8758, 0.1208, 0.3758], ["Si", 0.6237, 0.8704, 0.3711], ["Si", 0.8769, 0.6215, 0.3748], ["Si", 0.9921, 0.2414, 0.3291], ["Si", 0.252, 0.0017, 0.3304], ["Si", 0.999, 0.7484, 0.3318], ["Si", 0.2473, 0.4966, 0.3297], ["Si", 0.4987, 0.2499, 0.3321], ["Si", 0.7508, 0.0004, 0.332], ["Si", 0.5034, 0.7529, 0.3272], ["Si", 0.7512, 0.5022, 0.3306], ["Si", 0.125, 0.125, 0.2888], ["Si", 0.375, 0.375, 0.2888], ["Si", 0.125, 0.625, 0.2888], ["Si", 0.375, 0.875, 0.2888], ["Si", 0.625, 0.125, 0.2888], ["Si", 0.875, 0.375, 0.2888], ["Si", 0.625, 0.625, 0.2888], ["Si", 0.875, 0.875, 0.2888], ["Si", 0.0, 0.0, 0.2475], ["Si", 0.25, 0.25, 0.2475], ["Si", 0.0, 0.5, 0.2475], ["Si", 0.25, 0.75, 0.2475], ["Si", 0.5, 0.0, 0.2475], ["Si", 0.75, 0.25, 0.2475], ["Si", 0.5, 0.5, 0.2475], ["Si", 0.75, 0.75, 0.2475], ["Si", 0.125, 0.375, 0.2063], ["Si", 0.375, 0.125, 0.2063], ["Si", 0.125, 0.875, 0.2063], ["Si", 0.375, 0.625, 0.2063], ["Si", 0.625, 0.375, 0.2063], ["Si", 0.875, 0.125, 0.2063], ["Si", 0.625, 0.875, 0.2063], ["Si", 0.875, 0.625, 0.2063], ["Si", 0.0, 0.25, 0.165], ["Si", 0.25, 0.0, 0.165], ["Si", 0.0, 0.75, 0.165], ["Si", 0.25, 0.5, 0.165], ["Si", 0.5, 0.25, 0.165], ["Si", 0.75, 0.0, 0.165], ["Si", 0.5, 0.75, 0.165], ["Si", 0.75, 0.5, 0.165], ["Si", 0.125, 0.125, 0.1238], ["Si", 0.375, 0.375, 0.1238], ["Si", 0.125, 0.625, 0.1238], ["Si", 0.375, 0.875, 0.1238], ["Si", 0.625, 0.125, 0.1238], ["Si", 0.875, 0.375, 0.1238], ["Si", 0.625, 0.625, 0.1238], ["Si", 0.875, 0.875, 0.1238], ["Si", 0.9988, 0.9966, 0.0818], ["Si", 0.2546, 0.2489, 0.0851], ["Si", 0.9912, 0.504, 0.0838], ["Si", 0.2533, 0.7518, 0.0798], ["Si", 0.4987, 0.9979, 0.0832], ["Si", 0.7482, 0.2543, 0.0813], ["Si", 0.4954, 0.5049, 0.0803], ["Si", 0.7446, 0.7551, 0.0818], ["Si", 0.1253, 0.3756, 0.0492], ["Si", 0.3728, 0.1241, 0.0428], ["Si", 0.1244, 0.8748, 0.0384], ["Si", 0.3787, 0.6322, 0.0346], ["Si", 0.6196, 0.3802, 0.0391], ["Si", 0.8677, 0.1178, 0.0414], ["Si", 0.6007, 0.8599, 0.0416], ["Si", 0.8651, 0.6253, 0.0405], ["Si", 0.0293, 0.227, 0.0103], ["Si", 0.2314, 0.0253, 0.9996], ["Si", 0.0153, 0.7231, 0.001], ["Si", 0.218, 0.5126, 0.004], ["Si", 0.5132, 0.2285, 0.0012], ["Si", 0.7044, 0.0101, 0.0061], ["Si", 0.4877, 0.685, 0.9701], ["Si", 0.7205, 0.5255, 0.9965], ["O", 0.6427, 0.0046, 0.7123], ["O", 0.5902, 0.1787, 0.5298], ["O", 0.1241, 0.1277, 0.9903], ["O", 0.2913, 0.9882, 0.9565], ["O", 0.5361, 0.0179, 0.4536], ["O", 0.1516, 0.0694, 0.7089], ["O", 0.2545, 0.5247, 0.5198], ["O", 0.0725, 0.4972, 0.4514], ["O", 0.3566, 0.2345, 0.6054], ["O", 0.3632, 0.9, 0.7332], ["O", 0.4584, 0.2713, 0.9579], ["O", 0.4334, 0.8406, 0.8585], ["O", 0.72, 0.228, 0.7422], ["Ta", 0.1586, 0.0874, 0.8318], ["O", 0.9599, 0.136, 0.7499], ["Ta", 0.674, 0.4949, 0.8693], ["O", 0.6355, 0.3772, 0.8243], ["O", 0.9822, 0.9641, 0.5357], ["Ta", 0.8413, 0.9441, 0.8273], ["O", 0.8734, 0.3737, 0.4272], ["O", 0.4194, 0.4939, 0.448], ["O", 0.8739, 0.34, 0.7955], ["O", 0.061, 0.5165, 0.8298], ["O", 0.7413, 0.9572, 0.9598], ["Ta", 0.995, 0.3649, 0.8364], ["Ta", 0.7101, 0.3719, 0.7743], ["Ta", 0.4883, 0.0311, 0.7382], ["O", 0.4222, 0.6354, 0.7626], ["O", 0.0302, 0.3047, 0.8893], ["O", 0.7839, 0.4523, 0.958], ["O", 0.0795, 0.6101, 0.7611], ["Ta", 0.4196, 0.9303, 0.6136], ["Ta", 0.6334, 0.6995, 0.6592], ["O", 0.1161, 0.823, 0.7009], ["Ta", 0.4948, 0.4592, 0.6235], ["O", 0.4684, 0.5987, 0.6721], ["O", 0.9941, 0.9203, 0.4526], ["O", 0.9515, 0.7625, 0.9571], ["O", 0.2838, 0.6762, 0.8237], ["Ta", 0.9529, 0.7952, 0.6764], ["O", 0.8379, 0.1905, 0.9215], ["Ta", 0.859, 0.9005, 0.4916], ["O", 0.5656, 0.4258, 0.7412], ["Ta", 0.3979, 0.4152, 0.9292], ["O", 0.5823, 0.4274, 0.9074], ["O", 0.8895, 0.1801, 0.6781], ["O", 0.706, 0.947, 0.5175], ["Ta", 0.7436, 0.7132, 0.7639], ["O", 0.0135, 0.3757, 0.7225], ["Ta", 0.1212, 0.6855, 0.8137], ["O", 0.7587, 0.547, 0.7746], ["Ta", 0.803, 0.0775, 0.7231], ["O", 0.5575, 0.6072, 0.8435], ["O", 0.033, 0.7376, 0.8603], ["Ta", 0.3111, 0.6659, 0.5561], ["O", 0.9896, 0.316, 0.9728], ["O", 0.7952, 0.9938, 0.7764], ["O", 0.2492, 0.3227, 0.4521], ["O", 0.5934, 0.7961, 0.7875], ["Nb", 0.658, 0.0901, 0.4858], ["O", 0.888, 0.9484, 0.6928], ["O", 0.1256, 0.1206, 0.4283], ["O", 0.1227, 0.2544, 0.8191], ["O", 0.0236, 0.6135, 0.6747], ["Ta", 0.4359, 0.523, 0.7225], ["O", 0.7969, 0.735, 0.6531], ["Ta", 0.506, 0.1702, 0.5802], ["O", 0.8253, 0.0649, 0.4697], ["O", 0.5695, 0.3353, 0.594], ["O", 0.6199, 0.6243, 0.4264], ["O", 0.2395, 0.6681, 0.4459], ["O", 0.4287, 0.588, 0.9382], ["Ta", 0.9305, 0.694, 0.9048], ["O", 0.4701, 0.8146, 0.9455], ["O", 0.63, 0.6346, 0.9783], ["O", 0.6396, 0.5583, 0.6244], ["O", 0.8756, 0.7431, 0.731], ["Ta", 0.3381, 0.8864, 0.911], ["O", 0.2329, 0.0435, 0.7851], ["O", 0.2501, 0.021, 0.8734], ["O", 0.8315, 0.4077, 0.8705], ["O", 0.5118, 0.073, 0.788], ["O", 0.3722, 0.8664, 0.4249], ["Nb", 0.4648, 0.7259, 0.8187], ["O", 0.2649, 0.4827, 0.7158], ["O", 0.174, 0.2715, 0.6695], ["O", 0.4284, 0.3647, 0.6681], ["O", 0.1156, 0.6158, 0.9905], ["Ta", 0.7915, 0.031, 0.9122], ["O", 0.4093, 0.165, 0.7124], ["Ta", 0.0341, 0.2064, 0.7049], ["O", 0.12, 0.8358, 0.7835], ["O", 0.9981, 0.022, 0.8309], ["O", 0.7789, 0.7924, 0.4539], ["O", 0.2254, 0.7758, 0.9124], ["O", 0.8934, 0.9084, 0.8917], ["Ta", 0.2476, 0.4997, 0.465], ["O", 0.3803, 0.5341, 0.5915], ["O", 0.3281, 0.7908, 0.6013], ["O", 0.7726, 0.6422, 0.889], ["Ta", 0.1936, 0.9265, 0.7384], ["O", 0.1524, 0.745, 0.5459], ["O", 0.4241, 0.7245, 0.5253], ["Ta", 0.0965, 0.5233, 0.7149], ["O", 0.5633, 0.0722, 0.6202], ["O", 0.6181, 0.1247, 0.9909], ["Nb", 0.0081, 0.8199, 0.5625], ["O", 0.3306, 0.3834, 0.8825], ["O", 0.4095, 0.0201, 0.5653], ["Ta", 0.3292, 0.2081, 0.662], ["O", 0.8273, 0.7787, 0.8145], ["O", 0.8866, 0.7524, 0.5314], ["O", 0.2581, 0.4317, 0.9651], ["O", 0.5519, 0.8333, 0.6376], ["O", 0.6389, 0.6933, 0.7164], ["O", 0.9977, 0.8281, 0.6207], ["O", 0.9828, 0.5382, 0.9174], ["Ta", 0.9108, 0.37, 0.9272], ["O", 0.681, 0.2337, 0.451], ["O", 0.7163, 0.0267, 0.8597], ["O", 0.3289, 0.0278, 0.6493]]}, "structure_after_r2scan": {"lattice_angstrom": [[10.88, 0.0, 0.0], [0.0, 10.88, 0.0], [0.0, 0.0, 32.966]], "sites_fractional": [["Si", 0.0331, 0.0187, 0.4135], ["Si", 0.2201, 0.2388, 0.4129], ["Si", 0.9878, 0.4717, 0.4112], ["Si", 0.2776, 0.7619, 0.4073], ["Si", 0.4687, 0.9739, 0.4117], ["Si", 0.7735, 0.281, 0.4112], ["Si", 0.5127, 0.5309, 0.4101], ["Si", 0.7278, 0.722, 0.4149], ["Si", 0.1207, 0.3698, 0.3672], ["Si", 0.3714, 0.1296, 0.3741], ["Si", 0.1288, 0.8743, 0.3714], ["Si", 0.3831, 0.6304, 0.3647], ["Si", 0.6232, 0.3806, 0.3725], ["Si", 0.8777, 0.1232, 0.3752], ["Si", 0.6268, 0.8744, 0.3747], ["Si", 0.8774, 0.6239, 0.3743], ["Si", 0.9946, 0.2439, 0.3288], ["Si", 0.2518, 0.0023, 0.3302], ["Si", 0.9992, 0.75, 0.3313], ["Si", 0.2501, 0.4995, 0.3292], ["Si", 0.5001, 0.2505, 0.3316], ["Si", 0.7511, 0.0005, 0.3323], ["Si", 0.5086, 0.7579, 0.3279], ["Si", 0.7514, 0.5024, 0.3306], ["Si", 0.125, 0.125, 0.2888], ["Si", 0.375, 0.375, 0.2888], ["Si", 0.125, 0.625, 0.2888], ["Si", 0.375, 0.875, 0.2888], ["Si", 0.625, 0.125, 0.2888], ["Si", 0.875, 0.375, 0.2888], ["Si", 0.625, 0.625, 0.2888], ["Si", 0.875, 0.875, 0.2888], ["Si", 0.0, 0.0, 0.2475], ["Si", 0.25, 0.25, 0.2475], ["Si", 0.0, 0.5, 0.2475], ["Si", 0.25, 0.75, 0.2475], ["Si", 0.5, 0.0, 0.2475], ["Si", 0.75, 0.25, 0.2475], ["Si", 0.5, 0.5, 0.2475], ["Si", 0.75, 0.75, 0.2475], ["Si", 0.125, 0.375, 0.2063], ["Si", 0.375, 0.125, 0.2063], ["Si", 0.125, 0.875, 0.2063], ["Si", 0.375, 0.625, 0.2063], ["Si", 0.625, 0.375, 0.2063], ["Si", 0.875, 0.125, 0.2063], ["Si", 0.625, 0.875, 0.2063], ["Si", 0.875, 0.625, 0.2063], ["Si", 0.0, 0.25, 0.165], ["Si", 0.25, 0.0, 0.165], ["Si", 0.0, 0.75, 0.165], ["Si", 0.25, 0.5, 0.165], ["Si", 0.5, 0.25, 0.165], ["Si", 0.75, 0.0, 0.165], ["Si", 0.5, 0.75, 0.165], ["Si", 0.75, 0.5, 0.165], ["Si", 0.125, 0.125, 0.1238], ["Si", 0.375, 0.375, 0.1238], ["Si", 0.125, 0.625, 0.1238], ["Si", 0.375, 0.875, 0.1238], ["Si", 0.625, 0.125, 0.1238], ["Si", 0.875, 0.375, 0.1238], ["Si", 0.625, 0.625, 0.1238], ["Si", 0.875, 0.875, 0.1238], ["Si", 0.0003, 0.9946, 0.0823], ["Si", 0.2561, 0.2477, 0.0848], ["Si", 0.9923, 0.5026, 0.0839], ["Si", 0.2556, 0.7488, 0.08], ["Si", 0.5018, 0.9965, 0.0834], ["Si", 0.7501, 0.2516, 0.0814], ["Si", 0.4982, 0.5013, 0.0799], ["Si", 0.744, 0.7557, 0.082], ["Si", 0.1227, 0.3714, 0.0488], ["Si", 0.3791, 0.1238, 0.0426], ["Si", 0.1257, 0.8714, 0.0392], ["Si", 0.3769, 0.6249, 0.0347], ["Si", 0.6227, 0.3744, 0.0381], ["Si", 0.8666, 0.1123, 0.0416], ["Si", 0.5978, 0.8553, 0.0405], ["Si", 0.8651, 0.6249, 0.0409], ["Si", 0.028, 0.2196, 0.0116], ["Si", 0.2336, 0.023, 0.0024], ["Si", 0.0184, 0.7187, 0.0021], ["Si", 0.2184, 0.5058, 0.0044], ["Si", 0.5221, 0.2197, 0.9993], ["Si", 0.7074, 0.0026, 0.0066], ["Si", 0.4838, 0.6784, 0.9722], ["Si", 0.7219, 0.5253, 0.9971], ["O", 0.6736, 0.0145, 0.7168], ["O", 0.5937, 0.1911, 0.5265], ["O", 0.1268, 0.1244, 0.9918], ["O", 0.2924, 0.9864, 0.9586], ["O", 0.5149, 0.0313, 0.4559], ["O", 0.1669, 0.0741, 0.7137], ["O", 0.2553, 0.5365, 0.5195], ["O", 0.0735, 0.5024, 0.4506], ["O", 0.3523, 0.2541, 0.5957], ["O", 0.3864, 0.9203, 0.7334], ["O", 0.4618, 0.2676, 0.9569], ["O", 0.4374, 0.8539, 0.8602], ["O", 0.7356, 0.2523, 0.739], ["Ta", 0.1683, 0.1005, 0.8349], ["O", 0.9836, 0.1621, 0.753], ["Ta", 0.6787, 0.5003, 0.8698], ["O", 0.6414, 0.3867, 0.8233], ["O", 0.9891, 0.9757, 0.5344], ["Ta", 0.8487, 0.9637, 0.8324], ["O", 0.8791, 0.3778, 0.4265], ["O", 0.419, 0.4974, 0.4473], ["O", 0.8812, 0.3597, 0.795], ["O", 0.0726, 0.5224, 0.8348], ["O", 0.7556, 0.9454, 0.9612], ["Ta", 0.0014, 0.3702, 0.837], ["Ta", 0.7171, 0.3912, 0.7738], ["Ta", 0.5127, 0.0507, 0.7363], ["O", 0.4241, 0.6692, 0.7651], ["O", 0.0137, 0.2825, 0.8868], ["O", 0.7909, 0.4593, 0.9574], ["O", 0.0976, 0.6182, 0.766], ["Ta", 0.4249, 0.9451, 0.6113], ["Ta", 0.6419, 0.7251, 0.6582], ["O", 0.1312, 0.8305, 0.7069], ["Ta", 0.511, 0.4901, 0.6183], ["O", 0.4793, 0.6236, 0.6667], ["O", 0.9945, 0.942, 0.4545], ["O", 0.9584, 0.7554, 0.9562], ["O", 0.3, 0.6695, 0.8316], ["Ta", 0.9692, 0.8145, 0.6792], ["O", 0.796, 0.2119, 0.9218], ["Ta", 0.8556, 0.9024, 0.4877], ["O", 0.5713, 0.4512, 0.7411], ["Ta", 0.3954, 0.4099, 0.9294], ["O", 0.5845, 0.4296, 0.9062], ["O", 0.9184, 0.1965, 0.6806], ["O", 0.7374, 0.9881, 0.5209], ["Ta", 0.7451, 0.7321, 0.7657], ["O", 0.0592, 0.392, 0.7226], ["Ta", 0.1383, 0.6892, 0.8196], ["O", 0.7625, 0.5661, 0.7769], ["Ta", 0.8291, 0.1024, 0.7277], ["O", 0.5714, 0.6228, 0.8441], ["O", 0.0288, 0.7464, 0.8613], ["Ta", 0.309, 0.6819, 0.5514], ["O", 0.9828, 0.297, 0.9713], ["O", 0.8104, 0.038, 0.7836], ["O", 0.2508, 0.3272, 0.4518], ["O", 0.5974, 0.816, 0.7882], ["Nb", 0.6544, 0.094, 0.4811], ["O", 0.915, 0.9679, 0.6993], ["O", 0.128, 0.128, 0.428], ["O", 0.1331, 0.2682, 0.8194], ["O", 0.0302, 0.6328, 0.6788], ["Ta", 0.4644, 0.5712, 0.7223], ["O", 0.8048, 0.7638, 0.6583], ["Ta", 0.5082, 0.1999, 0.5757], ["O", 0.7706, 0.0069, 0.4481], ["O", 0.5756, 0.3663, 0.586], ["O", 0.6207, 0.6228, 0.4273], ["O", 0.2392, 0.6712, 0.4447], ["O", 0.4281, 0.5812, 0.9389], ["Ta", 0.9468, 0.6732, 0.9068], ["O", 0.4657, 0.8079, 0.9463], ["O", 0.6281, 0.6299, 0.9782], ["O", 0.6552, 0.5942, 0.6206], ["O", 0.8744, 0.7604, 0.7325], ["Ta", 0.338, 0.8879, 0.9135], ["O", 0.2476, 0.0531, 0.7889], ["O", 0.2567, 0.0287, 0.8761], ["O", 0.8359, 0.4155, 0.8699], ["O", 0.5251, 0.1091, 0.7847], ["O", 0.3692, 0.8692, 0.425], ["Nb", 0.4716, 0.7399, 0.8212], ["O", 0.2932, 0.5277, 0.7117], ["O", 0.2057, 0.2686, 0.6695], ["O", 0.4497, 0.3822, 0.6591], ["O", 0.1177, 0.611, 0.9904], ["Ta", 0.7666, 0.0458, 0.9156], ["O", 0.4403, 0.1762, 0.7053], ["Ta", 0.0646, 0.2207, 0.7064], ["O", 0.1581, 0.8356, 0.7887], ["O", 0.0169, 0.0246, 0.8289], ["O", 0.7888, 0.7682, 0.458], ["O", 0.2233, 0.7782, 0.9118], ["O", 0.906, 0.9806, 0.8933], ["Ta", 0.2478, 0.5045, 0.4642], ["O", 0.3902, 0.5614, 0.5883], ["O", 0.337, 0.8076, 0.5984], ["O", 0.7854, 0.6425, 0.8908], ["Ta", 0.2172, 0.9361, 0.7429], ["O", 0.1484, 0.7597, 0.5474], ["O", 0.4157, 0.7461, 0.5195], ["Ta", 0.1225, 0.5492, 0.7166], ["O", 0.5442, 0.1322, 0.6258], ["O", 0.6243, 0.1154, 0.985], ["Nb", 0.0047, 0.8388, 0.5635], ["O", 0.3312, 0.3747, 0.8823], ["O", 0.4382, 0.0304, 0.5633], ["Ta", 0.3623, 0.2208, 0.6544], ["O", 0.8294, 0.8041, 0.8144], ["O", 0.8828, 0.7684, 0.5342], ["O", 0.255, 0.425, 0.9645], ["O", 0.5641, 0.8653, 0.6382], ["O", 0.6326, 0.6951, 0.7168], ["O", 0.0057, 0.8496, 0.6243], ["O", 0.0005, 0.5186, 0.9172], ["Ta", 0.9039, 0.3585, 0.9276], ["O", 0.7025, 0.2369, 0.4529], ["O", 0.7003, 0.0123, 0.8627], ["O", 0.3249, 0.042, 0.6442]]}, "definitions": "The barrier for holes is the channel's valence edge less the insulator's, and that for electrons is the insulator's conduction edge less the channel's. By our own rule, the glass's valence edge passes over one filled level for every 20 anions, which in oxides usually puts it 0.2 to 0.7 eV under the highest, and with nitrogen can put it further. Its conduction edge passes over up to as many empty levels that are spread over fewer than ten atoms.", "run_times": ["r²SCAN and HSE06 on the channel's crystal in our DFT code (8 atoms): 26 s on 16 vCPUs (Intel Xeon).", "melt, quench and vibrations of the glass with PET-MAD, 6 runs (98 atoms): 965 to 2,458 s each on 4 vCPUs (AMD EPYC, Intel Xeon).", "r²SCAN relaxation of the glass in our DFT code, 6 runs (98 atoms): 195 to 579 s each on 16 vCPUs (AMD EPYC, Intel Xeon).", "levels of the glass in our DFT code, once with HSE06 and twice with dielectric-dependent PBE0, 6 runs (98 atoms): 255 to 442 s each on 16 vCPUs (AMD EPYC, Intel Xeon).", "melt and quench of the insulator on the channel with PET-MAD, 10 runs (209 atoms): 498 to 1,234 s each on 16 vCPUs (AMD EPYC, Intel Xeon).", "r²SCAN relaxation of the stack in our DFT code, 10 runs (209 atoms): 103 to 604 s each on 16 vCPUs (AMD EPYC, Intel Xeon)."]}